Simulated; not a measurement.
{"formula": "Sm4Si2O7Se3", "space_group": "I4_1/amd", "property": "electric field gradients and quadrupole couplings", "method": {"name": "r²SCAN", "program": "our DFT code", "known_error": "In our tests on 74 crystals, 83 quadrupole couplings of various elements lay typically 10% from the measured ones, and within 25% four times in five, though small ones can be far off."}, "notes": ["The gradients are for atoms at rest. Vzz is the tensor's principal value of largest size. A coupling is the size of eQVzz/h, for the isotope's tabulated quadrupole moment Q (Stone, IAEA, INDC(NDS)-0833, 2021). A site's number counts its element's sites in the structure's order.", "Any hyperfine field from the 4f moments of Sm is left out.", "The remaining notes are on the crystal's structure and ground state.", "Sm is calculated as trivalent, with its 4f electrons held in the core, so their moment and levels are left out. Its PAW file is pslibrary's, regenerated with an added f projector that was set by agreement with VASP.", "Sm's empty 4f level may really lie below the conduction band, and narrow the gap.", "The gap in r²SCAN is usually too narrow, unless a real 4f level lies inside it."], "caution": "Some of these results are doubtful; see the notes after them.", "values": {"sites": {"Sm1": {"Vzz_1e21_V_per_m2": null}, "Sm2": {"Vzz_1e21_V_per_m2": null}, "Si": {"Vzz_1e21_V_per_m2": -2.78, "asymmetry": 0.95}, "O1": {"Vzz_1e21_V_per_m2": 7.92, "asymmetry": 0.18, "Vzz_axis": "at right angles to c", "isotope": "17O", "quadrupole_coupling_size_MHz": 4.9, "highest_NQR_line_MHz": 1.46}, "O2": {"Vzz_1e21_V_per_m2": 4.02, "asymmetry": 0.44, "Vzz_axis": "towards a neighbouring Si", "isotope": "17O", "quadrupole_coupling_size_MHz": 2.49, "highest_NQR_line_MHz": 0.721}, "O3": {"Vzz_1e21_V_per_m2": 4.36, "asymmetry": 0.36, "Vzz_axis": "towards a neighbouring Si", "isotope": "17O", "quadrupole_coupling_size_MHz": 2.7, "highest_NQR_line_MHz": 0.79}, "Se1": {"Vzz_1e21_V_per_m2": -10.9, "asymmetry": 0.0}, "Se2": {"Vzz_1e21_V_per_m2": -9.49, "asymmetry": 0.0}, "Se3": {"Vzz_1e21_V_per_m2": 8.32, "asymmetry": 0.36}}}, "structure": {"origin_choice": 2, "cell": {"a": 11.998, "c": 14.253}, "sites": [["Sm", "16g", 0.1724, 0.4224, 0.875], ["Sm", "16h", 0, 0.0101, 0.3334], ["Si", "16h", 0, 0.1255, 0.0935], ["O", "8e", 0, 0.25, 0.1407], ["O", "16h", 0, 0.0218, 0.1693], ["O", "32i", 0.1192, 0.1092, 0.0406], ["Se", "4a", 0, 0.75, 0.125], ["Se", "4b", 0, 0.25, 0.375], ["Se", "16f", 0.3541, 0, 0]], "relaxed_in": "r²SCAN", "starting_structure": "a calculated one from the Materials Project"}, "ground_state": {"method": "r²SCAN", "program": "our DFT code", "energy_above_hull_meV_per_atom": 0, "magnetic_order_without_4f_moments": "none"}, "notes_on_the_results": {"notes": ["In 10²¹ V/m², Vzz comes out as −6.84 (asymmetry 0.85) at Sm1 and −13.9 (asymmetry 0.03) at Sm2. That isn't given as a value, since the 4f electrons are frozen as a round shell, which leaves out their own gradient.", "By Löwdin's projections, O1's p orbital along the axis of Vzz holds 1.59 electrons, and the two across it 1.79 each on average; O2's p orbital along the axis of Vzz holds 1.63 electrons, and the two across it 1.73 each on average; O3's p orbital along the axis of Vzz holds 1.63 electrons, and the two across it 1.74 each on average. These counts move charge from anions to cations, so they compare only between sites with like neighbours, and to about 0.03 electron. In our tests such counts followed large changes of a gradient, but not always those of about 10%.", "Where the asymmetry is near 1, Vzz's sign and axis say little."]}, "run_times": {"this_property": ["Our DFT code, r²SCAN single point with electric field gradients (64 atoms, 75 k-points): 43 s on 16 vCPUs (Intel Xeon).", "Our DFT code, r²SCAN single point (64 atoms, 75 k-points): 46 s on 16 vCPUs (AMD EPYC).", "Together these used 24 vCPU-minutes."]}}